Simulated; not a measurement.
{"property": "binding energies and charge levels of a defect pair", "host": "cubic BN", "formula": "BN", "space_group": "F-43m", "defect": "a vacancy of N next to an interstitial H", "symbol": "v_N–H_i", "method": "The defects' values and the gaps are calculated by DFT, and not measured. The main ones are the hybrid HSE06's, with PBE0's and r²SCAN's beside them where those were obtained. The program is the DFT code, a plane-wave PAW code, at 420 eV, with one mean-value k-point in each supercell. In every functional the cell is held at r²SCAN's lattice, and the host's sites and the distances between them are r²SCAN's. At each charge r²SCAN relaxed many starts in the small cell (sites, bonds made or broken, spins and random moves), and the best of those in the main cell. HSE06 then relaxed the best few at the charges that might be stable, with further starts where a carrier might settle on one atom. PBE0, whose gap is wider, relaxed HSE06's lowest states again. Charged cells have Kumagai and Oba's correction (Phys. Rev. B 89, 195205), by our own code, with the static permittivity. Band edges are the perfect crystal's in the same functional, a hybrid's from a coarse mesh plus r²SCAN's change to a fine one, and they aren't shifted to the measured gap. As a check of the size, r²SCAN's lowest structures were relaxed again in the large cell. There is no spin–orbit coupling, dispersion term or vibrational energy. Each run's spin is collinear and fixed. Open shells with no net spin were tried only on dangling bonds in a covalent crystal, or where some moments had turned over by themselves. Holes on separate anions were mostly tried only with parallel spins, so their net spin is undecided.", "known_error": "Against 60 measured levels of pairs, most of them in Si and none a deep one in an oxide, this method's HSE06 missed by 0.09 eV on average and by at most 0.42, so close levels or spins may be in the wrong order, and 14 of the 60 came out metastable or at or beyond a band's edge. Against 18 measured binding energies HSE06 missed by 0.21 eV on average and by at most 0.74, nearly always binding too strongly. Other functionals' values weren't checked against measurements. Levels in wide-gap oxides and nitrides are probably less sure, since they move with the share of exact exchange. The large cell moved about 95% of r²SCAN's levels and bindings by 0.09 eV or less, though it tends to move a layered host's further. Searching 61 defects again, with three times the random moves, found a lower state in HSE06 for 5 of them, by 0.2 to 0.5 eV, and at 7 of 183 stable charges.", "definitions": "The two parts are nearest neighbours of their kinds of site, and an interstitial lies beside its partner or on an atom beside it. A binding energy is the separate parts' energy less the pair's, so it's positive where they attract. At a fixed charge the parts share it in the cheapest way that their counted states allow, which may leave a hole (h⁺) or an electron (e⁻) to the crystal. At a given Fermi level each has its own stable charge, and electrons come and go at that level. A neutral defect is the lowest of its neutral state and its charged ones with their carriers given to the crystal, at the band's edge or self-trapped. Each charge has the lowest sites, shape and spin that were found for it, so a level may join states on unlike sites. Levels are thermodynamic. Stable charges, structures and unlabelled values are HSE06's. A level at or just beyond an edge is of a localised state, and may lie inside the real gap, above all where HSE06's is too narrow. Another functional's values are for the same charges, from its own valence band, and may lie outside its own gap. They're left out where no such state was obtained in it, or its lowest isn't counted. A state isn't counted if a carrier has over 30% of its weight spread on the far half of the atoms, so shallow, hydrogen-like levels are missing, and such a donor or acceptor shows as charged across the gap. Nor is one in which the host breaks down at an extreme charge, by joining its anions with more holes than the parts bring or by further atoms leaving their sites, though most that have a milder charge's shape do count, as do most pairs with v_O at +2. Such states weren't searched in full. A state's energy is its cell's less the perfect cell's, with its electrons exchanged at the valence band's top and no reservoir for its atoms. Its nearest atoms are in Å from its middle. An atom's moment is the spin in its share of the cell, which can be a neighbour's dangling bond's. A small v is a vacancy.", "notes_with_values_in_HSE06_unless_they_name_another_method": ["Some of these results are doubtful; see the notes after them."], "band_gap_eV": {"HSE06": 5.79, "PBE0": 6.56, "r2SCAN": 5.0}, "binding_energies": {"at_fixed_charge": [{"reaction": "v_N(+1) + H_i(+1) → v_N–H_i(+2)", "binding_eV": {"HSE06": 3.27, "PBE0": 3.28, "r2SCAN": 3.31, "r2SCAN_in_the_large_cell": 3.3}}, {"reaction": "v_N(+1) + H_i(0) → v_N–H_i(+1)", "binding_eV": {"HSE06": 4.05, "PBE0": 4.06, "r2SCAN": 4.05, "r2SCAN_in_the_large_cell": 4.03}}, {"reaction": "v_N(+1) + H_i(-1) → v_N–H_i(0)", "binding_eV": {"HSE06": 4.63, "PBE0": 4.64, "r2SCAN": 4.59, "r2SCAN_in_the_large_cell": 4.59}}, {"reaction": "v_N(0) + H_i(-1) → v_N–H_i(-1)", "binding_eV": {"HSE06": 4.13, "PBE0": 4.15, "r2SCAN": 4.11, "r2SCAN_in_the_large_cell": 4.12}}], "by_fermi_level_in_HSE06": [{"fermi_level": "the valence band's top", "reaction": "v_N(+3) + H_i(+1) + 2 e⁻ → v_N–H_i(+2)", "binding_eV": {"HSE06": 2.14}}, {"fermi_level": "mid-gap", "reaction": "v_N(+1) + H_i(+1) → v_N–H_i(+2)", "binding_eV": {"HSE06": 3.27}}, {"fermi_level": "the conduction band's bottom", "reaction": "v_N(-1) + H_i(-1) → v_N–H_i(-1) + e⁻", "binding_eV": {"HSE06": 3.05}}], "between_neutral_defects_in_HSE06": {"binding_eV": {"HSE06": 5.32}, "with_their_carriers_in_the_crystal": []}}, "stable_charges_in_HSE06": [2, 1, 0, -1], "charge_transition_levels": [{"transition": "(+2/+1)", "above_valence_band_eV": {"HSE06": 3.14, "PBE0": 3.52, "r2SCAN": 2.51, "r2SCAN_in_the_large_cell": 2.51}, "below_conduction_band_in_HSE06_eV": 2.66}, {"transition": "(+1/0)", "above_valence_band_eV": {"HSE06": 3.39, "PBE0": 3.77, "r2SCAN": 2.89, "r2SCAN_in_the_large_cell": 2.89}, "below_conduction_band_in_HSE06_eV": 2.4}, {"transition": "(0/-1)", "above_valence_band_eV": {"HSE06": 5.15, "PBE0": 5.52, "r2SCAN": 4.46, "r2SCAN_in_the_large_cell": 4.44}, "below_conduction_band_in_HSE06_eV": 0.65}], "parts_alone": {"v_N": {"stable_charges_in_HSE06": [3, 2, 1, 0, -1], "charge_transition_levels": [{"transition": "(+3/+2)", "above_valence_band_eV": {"HSE06": 0.49, "PBE0": 0.87, "r2SCAN": -0.15, "r2SCAN_in_the_large_cell": -0.16}, "below_conduction_band_in_HSE06_eV": 5.31}, {"transition": "(+2/+1)", "above_valence_band_eV": {"HSE06": 0.64, "PBE0": 1.02, "r2SCAN": 0.11, "r2SCAN_in_the_large_cell": 0.1}, "below_conduction_band_in_HSE06_eV": 5.15}, {"transition": "(+1/0)", "above_valence_band_eV": {"HSE06": 4.66, "PBE0": 5.03, "r2SCAN": 3.99, "r2SCAN_in_the_large_cell": 3.98}, "below_conduction_band_in_HSE06_eV": 1.14}, {"transition": "(0/-1)", "above_valence_band_eV": {"HSE06": 4.71, "PBE0": 5.09, "r2SCAN": 4.18, "r2SCAN_in_the_large_cell": 4.16}, "below_conduction_band_in_HSE06_eV": 1.08}], "levels_at_or_just_beyond_an_edge_in_HSE06": [{"transition": "(-1/-3)", "above_valence_band_eV": {"HSE06": 5.92, "PBE0": 6.3, "r2SCAN": 5.24}, "below_conduction_band_in_HSE06_eV": -0.13, "below_conduction_band_in_PBE0_eV": 0.26}]}, "H_i": {"stable_charges_in_HSE06": [1, 0, -1], "charge_transition_levels": [{"transition": "(+1/0)", "above_valence_band_eV": {"HSE06": 3.92, "PBE0": 4.31, "r2SCAN": 3.25, "r2SCAN_in_the_large_cell": 3.24}, "below_conduction_band_in_HSE06_eV": 1.87}, {"transition": "(0/-1)", "above_valence_band_eV": {"HSE06": 3.96, "PBE0": 4.35, "r2SCAN": 3.43, "r2SCAN_in_the_large_cell": 3.45}, "below_conduction_band_in_HSE06_eV": 1.83}]}}, "states": [{"method": "HSE06", "charge": 2, "stable_for_fermi_levels_eV": [0.0, 3.14], "net_spin_μB": 0, "structure": "One H lies on a 4-fold site of N, with 1 B at 1.44 Å.", "energy_eV": {"HSE06": 369.526}, "of_which_Kumagai_Oba_correction_eV": 0.847, "nearest_atoms": ["H 0.07 -0.07 0.07", "B 0.90 -0.90 0.90", "B -1.12 1.12 1.00", "B -1.12 -1.00 -1.12", "B 1.00 1.12 -1.12"]}, {"method": "HSE06", "charge": 1, "stable_for_fermi_levels_eV": [3.14, 3.39], "net_spin_μB": 1, "structure": "One H lies between the sites, with 1 B at 1.22 Å. A 4-fold site of N is empty, 0.49 Å from the H. Its largest moments, in μB, are 0.17 on H, 0.15 on B, 0.15 on B, 0.15 on B and 0.13 on B.", "energy_eV": {"HSE06": 372.662}, "of_which_Kumagai_Oba_correction_eV": 0.176, "nearest_atoms": ["H 0.14 0.14 -0.14", "B 0.85 0.85 -0.85", "B -1.16 -1.17 -0.84", "B 0.84 -1.17 1.16", "B -1.16 0.84 1.16"]}, {"method": "HSE06", "charge": 0, "stable_for_fermi_levels_eV": [3.39, 5.15], "net_spin_μB": 0, "structure": "One H lies between the sites, with 1 B at 1.11 Å. A 4-fold site of N is empty, 0.68 Å from the H.", "energy_eV": {"HSE06": 376.054}, "of_which_Kumagai_Oba_correction_eV": 0, "nearest_atoms": ["H 0.20 0.20 -0.20", "B 0.84 0.84 -0.84", "B -1.16 -1.16 -0.64", "B 0.64 -1.16 1.16", "B -1.16 0.64 1.16", "N 1.67 -0.16 -1.67", "N 1.67 1.67 0.16", "N -0.17 1.67 -1.67"], "next_state_found": {"method": "HSE06", "higher_by_eV": {"HSE06": 0.2}, "net_spin_μB": 0, "structure": "One H lies between the sites, with 2 B at 1.30 to 1.41 Å. A 4-fold site of N is empty, 0.76 Å from the H."}}, {"method": "HSE06", "charge": -1, "stable_for_fermi_levels_eV": [5.15, 5.79], "net_spin_μB": 1, "structure": "One H lies between the sites, with 1 B at 1.15 Å. A 4-fold site of N is empty, 0.65 Å from the H. Of the host's other atoms, these have drawn together: B–B from 2.55 to 1.97 Å. Its largest moments, in μB, are 0.49 on B and 0.12 on H.", "energy_eV": {"HSE06": 381.203}, "of_which_Kumagai_Oba_correction_eV": 0.32, "nearest_atoms": ["H 0.12 0.12 -0.28", "B 0.86 0.86 -0.76", "B 0.55 -0.84 1.32", "B -0.84 0.55 1.32", "B -1.10 -1.10 -0.68", "N 1.73 -0.10 -1.60", "N -0.10 1.73 -1.60"]}, {"method": "HSE06", "charge": -2, "stable_for_fermi_levels_eV": null, "net_spin_μB": 0, "structure": "One H lies between the sites, with 2 B at 1.23 to 1.24 Å. A 4-fold site of N is empty, 1.17 Å from the H. Of the host's other atoms, these have drawn together: B–B from 2.55 to 1.79 Å and B–B from 2.55 to 1.80 Å. Of the host's other atoms, these have drawn apart: N–B from 1.56 to 2.32 Å and N–B from 1.56 to 2.32 Å.", "energy_eV": {"HSE06": 387.483}, "of_which_Kumagai_Oba_correction_eV": 1.13}], "search": {"charges_tried": [-2, -1, 0, 1, 2, 3, 4, 5, 6], "r2SCAN_relaxations_in_the_small_cell": 473, "r2SCAN_relaxations_in_the_main_cell": 48, "HSE06_relaxations": 14}, "host_crystal": {"lattice": "relaxed in r²SCAN", "primitive_cell_Å": ["1.8048 -1.8048 0.0000", "-1.8048 0.0000 -1.8048", "1.8048 1.8048 0.0000"], "atoms_Å": ["B 0.0000 0.0000 0.0000", "N 0.9024 -0.9024 -0.9024"], "static_permittivity_in_r2SCAN_xx_yy_zz": [6.9, 6.9, 6.9], "supercells": {"small": {"atoms": 96, "nearest_image_Å": 8.8}, "main": {"atoms": 216, "nearest_image_Å": 10.8, "matrix": [[-3, 0, 3], [-3, 0, -3], [-3, -6, -3]], "k_point": [0.23, -0.23, -0.25]}, "large": {"atoms": 512, "nearest_image_Å": 14.4}}}, "notes_on_the_results": {"notes_with_values_in_HSE06_unless_they_name_another_method": ["v_N–H_i(+2) is simply that atom on the vacancy's site.", "v_N–H_i(-1) is metastable: in r²SCAN the same atoms are 0.30 eV lower as another defect, which isn't counted and wasn't itself searched. There: One B lies on a 4-fold site of N, with 3 B at 1.59 to 1.71 Å and 1 H at 1.92 Å. One H lies between the sites, with 1 N at 1.03 Å. A 4-fold site of B is empty, 1.48 Å from the B and 0.68 Å from the H. Those two atoms are 1.92 Å apart. Its largest moments, in μB, are 0.28 on B, 0.15 on B and 0.15 on B.", "In r²SCAN, at some Fermi levels, the atoms of v_N–H_i are lower as another defect of charge -2, which isn't counted. There: One B lies on a 4-fold site of N, with 3 B at 1.58 to 1.60 Å and 1 H at 2.03 Å. One H lies between the sites, with 1 N at 1.04 Å. A 4-fold site of B is empty, 1.66 Å from the B and 0.64 Å from the H. Those two atoms are 2.03 Å apart.", "v_N(-3) is metastable: in r²SCAN the same atoms are 3.29 eV lower as another defect, which isn't counted and wasn't itself searched. There: One B lies on a 4-fold site of N, with 3 B at 1.60 Å. A 4-fold site of B is empty, 1.56 Å from the B.", "v_N(-3) has no site that counts as empty, since an atom has moved to within 1 Å of the vacancy's.", "In r²SCAN, at some Fermi levels, the atoms of v_N are lower as another defect of charge -3, which isn't counted. There: One B lies on a 4-fold site of N, with 3 B at 1.60 Å. A 4-fold site of B is empty, 1.56 Å from the B."]}, "run_times": ["search of many r²SCAN relaxations, four at a time, in the small cell, 14 runs (95 to 97 atoms): 313 to 864 s each on 16 vCPUs (AMD EPYC, Intel Xeon).", "r²SCAN relaxation, in the main cell, 49 runs: 24 to 155 s each on 8 vCPUs (AMD EPYC, Intel Xeon).", "HSE06 band edges, in the primitive cell (2 atoms): 5 s on 32 vCPUs (AMD EPYC).", "r²SCAN band edges, in the primitive cell, 2 runs (2 atoms): 6 to 28 s each on 32 vCPUs (AMD EPYC).", "HSE06 relaxation, in the main cell, 15 runs: 4 to 26 s each on one H100.", "r²SCAN relaxation, in the large cell, 5 runs: 4 to 8 s each on one H100.", "PBE0 relaxation, in the main cell, 5 runs: 4 to 7 s each on one H100.", "PBE0 band edges, in the primitive cell (2 atoms): 5 s on 32 vCPUs (AMD EPYC)."]}